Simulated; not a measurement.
{"formula": "K2NpCl6", "space_group": "C2/m", "property": "band gap", "method": {"name": "HSE06, without phonons or spin–orbit coupling", "program": "dft", "known_error": "We have no test on such magnets, and in our tests on four magnetic dioxides of actinides HSE06 missed the measured gap by 0.3 eV on average."}, "notes": ["The least direct gap is taken within one spin.", "Spin–orbit coupling, which is left out, splits a partly filled f shell, and may change this gap markedly.", "Coordinates of k are in the reciprocal axes of the conventional cell.", "The remaining notes are on the crystal's structure and ground state.", "A partly filled 5f shell has several states in r²SCAN, and a calculation can end in one that is up to 0.1 eV per atom above the lowest, with another gap and another ranking of the magnetic orders.", "The ground state's moments on neptunium are the spins alone, without the orbital moments that spin–orbit coupling brings. The real moments on neptunium, and their order, may be quite different, or they may vanish.", "r²SCAN puts the filled 5f levels of neptunium too high and the empty ones too low, so the real gap may be much wider than r²SCAN's, as it was by 1.5 to 2 eV in our tests of three dioxides.", "r²SCAN+rVV10 can choose the wrong magnetic order, or give one to a crystal that really has none."], "caution": "Some of these results are doubtful; see the notes after them.", "structure": {"cell": {"a": 12.426, "b": 7.14, "c": 7.356, "beta": 125.7}, "sites": [["K", "4i", 0.242, 0, 0.7301], ["Np", "2a", 0, 0, 0], ["Cl", "4i", 0.2498, 0, 0.161], ["Cl", "8j", 0.0465, 0.2533, 0.2921]], "relaxed_in": "r²SCAN+rVV10", "starting_structure": "a guess, made by putting other elements into another crystal's structure, and relaxing or resizing it with learned potentials"}, "values": {"band_gap_eV": 3.6, "gap_type": "indirect, but nearly direct", "valence_top_at": "zone-boundary point k = (1, 0, −0.5)", "conduction_bottom_at": "zone-boundary point k = (0, 0, 0.5)", "least_direct_gap_eV": 3.62, "least_direct_gap_at": "zone-boundary point k = (1, 0, −0.5)", "band_gap_with_spin_orbit_eV": null}, "ground_state": {"method": "r²SCAN+rVV10", "program": "dft", "energy_above_hull_meV_per_atom": 12, "band_gap_eV": 1.77, "band_gap_with_spin_orbit_eV": 1.66, "magnetic_order": "ferromagnetic", "kind_of_order_is_decided_in_this_method": false}, "notes_on_the_results": {"notes": ["Both edges belong to the majority spin.", "HSE06's state is the lower of two that were found with the d or f orbitals filled differently, by 15 meV per atom.", "HSE06 with spin–orbit coupling isn't set up here for magnets. The change that the coupling makes in r²SCAN+rVV10 would leave a gap of 3.50 eV, but what it does to this partly filled shell there needn't hold in HSE06.", "The remaining notes are on the crystal's structure and ground state.", "The crystal lies 12 meV per atom above another structure of this formula, one from Alexandria in space group P2_1/c.", "The magnetic order is undecided, since the lowest states are too close to rank with confidence. The spins lie 7.1 Å or more apart and hardly couple, so they would be paramagnetic at all but the lowest temperatures.", "The gap depends on the order: in r²SCAN+rVV10 and on the same k-points, another state, with opposed spins and no net moment, has a gap that is 0.09 eV wider."]}, "run_times": {"this_property": ["HSE06 single point with band energies, 2 runs (9 atoms, 3×3×3 k-mesh, bands at 8 k-points, spin-polarised): 1.7 to 2.0 min each on 16 vCPUs.", "PBEsol+U single point, 2 runs (9 atoms, 2×2×2 k-mesh, spin-polarised): 9 to 13 s each on 4 vCPUs (Intel Xeon).", "PBEsol+U search for the lowest filling of the orbitals (9 atoms, 2×2×2 k-mesh, spin-polarised, light settings): 57 s on 4 vCPUs (Intel Xeon).", "Together these used 65 vCPU-minutes."]}}